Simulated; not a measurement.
{"formula": "LiEuPS4", "space_group": "I4_1/acd", "property": "dielectric response", "method": {"name": "r²SCAN finite displacements for the vibrations and the Born charges, by forces and Berry phases, and HSE06 perturbation theory for the electronic permittivity, at 0 K, in its magnetic order", "program": "dft", "known_error": "In our tests of this method on magnetic insulators in which HSE06 gave a value, most of them with a U, the electronic permittivity was typically 5% from the measured one (12 crystals, whose mean errors reached 10%), and the static one typically 7% (15, many measured at room temperature, whose mean errors reached 21%)."}, "notes": ["Perturbation theory here doesn't take r²SCAN with spin, so the electronic permittivity is HSE06's, on the same structure. In our tests HSE06's electronic permittivity was 5% below the measured one in MnO, but 20 and 51% above it in two compounds of Eu.", "The indices and the reflectance, at normal incidence, hold well below the gap and above the vibrations, and the polarisability is by Clausius and Mossotti's relation. A single permittivity is a mean over directions, and the single index and the reflectance follow from the mean electronic permittivity. The principal indices are listed lowest first, and the birefringence is their spread.", "Tensors have x along a and y in the plane of a and b, and a Born tensor is that of the atom at its site's listed position, with a row for each direction of the field. An element's sites are numbered in the structure's order.", "The listed frequencies are harmonic, at Γ and transverse, with each degenerate set given once. Stability away from Γ wasn't calculated.", "The remaining notes are on the crystal's structure and ground state.", "r²SCAN can make the volume of a compound of divalent Eu 5% too small.", "r²SCAN puts europium's filled 4f states too high, so the real gap may be much wider than r²SCAN's.", "r²SCAN can choose the wrong magnetic order, or give one to a crystal that really has none."], "caution": "Some of these results are doubtful; see the notes after them.", "structure": {"origin_choice": 2, "cell": {"a": 11.451, "c": 19.928}, "sites": [["Li", "16e", 0.2168, 0, 0.25], ["Eu", "8a", 0, 0.25, 0.375], ["Eu", "8b", 0, 0.25, 0.125], ["P", "16e", 0.4658, 0, 0.25], ["S", "32g", 0.0669, 0.0027, 0.3347], ["S", "32g", 0.101, 0.1162, 0.5025]], "relaxed_in": "r²SCAN", "starting_structure": "a measured one from the Crystallography Open Database"}, "values": {"static_permittivity": 7.04, "electronic_permittivity": 4.14, "ionic_permittivity": 2.89, "refractive_index": 2.04, "principal_refractive_indices": [2.027, 2.027, 2.051], "birefringence": 0.023, "reflectance_below_the_gap": 0.116, "electronic_polarisability_Å3_per_formula_unit": 19.9, "static_permittivity_tensor": [[6.9, 0, 0], [0, 6.9, 0], [0, 0, 7.31]], "electronic_permittivity_tensor": [[4.11, 0, 0], [0, 4.11, 0], [0, 0, 4.21]], "born_charges_e": [{"site": "Li", "mean": 0.93, "tensor": [[1.54, 0, 0], [0, 0.66, -0.06], [0, -0.05, 0.6]]}, {"site": "Eu1", "mean": 2.35, "tensor": [[2.3, -0.03, 0], [0.03, 2.3, 0], [0, 0, 2.44]]}, {"site": "Eu2", "mean": 2.39, "tensor": [[2.28, 0.16, 0], [0.16, 2.28, 0], [0, 0, 2.62]]}, {"site": "P", "mean": 2.54, "tensor": [[2.13, 0, 0], [0, 2.9, 0.16], [0, -0.13, 2.58]]}, {"site": "S1", "mean": -1.4, "tensor": [[-1.24, -0.06, -0.31], [-0.02, -1.31, 0.03], [-0.5, -0.04, -1.66]]}, {"site": "S2", "mean": -1.52, "tensor": [[-2.07, -0.37, 0.06], [-0.37, -1.28, 0.02], [0.02, -0.04, -1.2]]}], "infrared_active_frequencies_cm-1": [52, 55, 65, 70, 74, 91, 96, 104, 106, 108, 113, 125, 133, 142, 213, 224, 252, 257, 260, 267, 278, 314, 317, 322, 322, 410, 435, 547, 553, 560, 561, 570], "permittivity_that_each_adds": [0.02, 0.0, 0.01, 0.0, 0.06, 0.62, 0.34, 0.01, 0.34, 0.19, 0.04, 0.1, 0.3, 0.0, 0.0, 0.0, 0.02, 0.01, 0.0, 0.0, 0.01, 0.02, 0.07, 0.01, 0.03, 0.01, 0.32, 0.18, 0.04, 0.02, 0.1, 0.01], "other_optical_frequencies_cm-1": [42, 45, 51, 53, 56, 64, 66, 72, 73, 75, 81, 82, 87, 89, 91, 95, 100, 106, 109, 111, 114, 115, 118, 119, 123, 126, 130, 131, 131, 134, 137, 137, 138, 139, 146, 147, 189, 196, 197, 211, 215, 218, 222, 223, 231, 233, 249, 251, 253, 257, 260, 263, 268, 271, 277, 281, 285, 285, 287, 313, 318, 318, 323, 325, 325, 325, 330, 407, 409, 410, 410, 412, 436, 436, 459, 468, 468, 548, 554, 557, 559, 559, 562, 562, 564, 571, 576, 577, 582, 583], "highest_polar_longitudinal_frequency_cm-1": 587}, "ground_state": {"method": "r²SCAN", "program": "dft", "energy_above_hull_meV_per_atom": 0, "magnetic_order": "ferromagnetic", "kind_of_order_is_decided_in_this_method": false}, "notes_on_the_results": {"notes": ["Of the 2.89 that the ions add to the mean permittivity, 0.62 comes from the vibration at 91 cm⁻¹ (kinetic energy 46% S and 41% Eu), 0.34 from that at 96 cm⁻¹ (50% S, 36% Eu and 10% Li) and 0.34 from that at 106 cm⁻¹ (71% S and 15% Eu). The polar vibrations' mean frequency, weighted by what each adds and taken over inverse squares, is 121 cm⁻¹. That leaves out those under 91 cm⁻¹, which together add only 0.10.", "The lowest optical vibration's kinetic energy is 75% Eu and 21% S, and the highest one's 60% P and 38% S.", "Where the gap without exact exchange is narrow or closed, as it is here, HSE06's electronic permittivity can be far off.", "The structure's symmetry forbids piezoelectricity.", "For comparison, the crystal was relaxed again and calculated wholly in PBEsol, with a U of 8.8 eV on Eu. Its volume there is 2.6% smaller. Its gap on the k-mesh is then 2.59 eV. That gives a mean electronic permittivity of 4.73 and a static one of 7.74, with the lowest vibration at 38 cm⁻¹. That relaxation, and any run in PBEsol with phonons or Berry phases, count in this record's times, but not in its values.", "The remaining notes are on the crystal's structure and ground state.", "The magnetic order is undecided, since the lowest states are too close to rank with confidence."]}, "run_times": {"this_property": ["r²SCAN finite-difference Γ-point phonons with their ground state (56 atoms, 32 k-points, spin-polarised): 75 min on 16 vCPUs (Intel Xeon).", "r²SCAN single point with Berry-phase polarisation, 23 runs (56 atoms, 4×4×4 k-mesh, spin-polarised): 77 s to 8.9 min each on 16 vCPUs (Intel Xeon), summing to 2.2 h.", "HSE06 single point (56 atoms, 2×2×2 k-mesh, spin-polarised): 2.6 min on 16 vCPUs (Intel Xeon).", "HSE06 DFPT permittivity and Born charges with their ground state (56 atoms, 2×2×2 k-mesh, further k-points of its own for the field's response, spin-polarised): 34 min on 32 vCPUs (Intel Xeon).", "PBEsol+U single point (56 atoms, 2×2×2 k-mesh, spin-polarised): 27 s on 4 vCPUs (Intel Xeon).", "PBEsol+U single point (56 atoms, 32 k-points, spin-polarised): 44 s on 16 vCPUs (Intel Xeon).", "PBEsol+U relaxation (56 atoms, 2×2×2 k-mesh, spin-polarised, 5 steps): 27 s on 16 vCPUs (AMD EPYC).", "PBEsol+U single point with band energies, 3 runs (56 atoms, 32 k-points, spin-polarised): from 45 s (bands at 14 k-points) to 69 s (bands at 31 k-points) on 16 vCPUs (AMD EPYC), summing to 2.8 min.", "PBEsol+U DFPT Γ-point phonons, permittivity and Born charges with their ground state (56 atoms, 16 k-points, further k-points of its own for the field's response, spin-polarised): 17 min on 16 vCPUs (Intel Xeon).", "Together these used 80 vCPU-hours."]}}